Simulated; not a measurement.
{"material": "amorphous Hf₂Tb₂O₇ on monolayer MoS₂", "family": "amorphous insulators on monolayer channels", "design": {"channel": "MoS2", "host": "Hf", "guest": "Tb", "share": 0.5, "nitrogen": 0}, "what": "one periodic stack of amorphous Hf₂Tb₂O₇ and monolayer MoS₂, with two interfaces", "formula": "Hf20Mo12Tb20H8O74S24", "method": "A stack is periodic, with one perfect trigonal prismatic sheet of 12 formula units between the two faces of a film of the insulator. The film was melted and quenched alone by the learned potential PET-MAD, with every mass set to 25 u, and four hydrogens on each face, which extra anions balance (two H₂O in an oxide). Restraints kept it within 21 Å, the anions apart, and each hydrogen on an anion near its face. That potential, with D3's dispersion, laid the sheet on the film and set the stack's height. Then r²SCAN+rVV10 relaxed its atoms for up to about eight steps at Γ, and r²SCAN at one other k-point lined up the sheet and the film's middle by the potentials at their atoms. The insulator's edges are medians over 6 cells of the glass alone, which PET-MAD quenched and r²SCAN relaxed. They are from PBE0 with 1/ε∞ of exact exchange, in one snapshot of PET-MAD's zero-point and 300 K vibrations. The sheet is cut from the 2H crystal, as r²SCAN+rVV10 relaxes that. Its edges are the free sheet's in HSE06, each moved as spin–orbit coupling moves r²SCAN's. The code is our DFT code, but for the crystal, the spin–orbit shifts and the glass's ε∞, which are VASP's.", "check_against_measurements": {"summary": "This method failed its check, against 20 barriers for holes by photoemission on MoS₂ and WS₂ of one or more layers. A change of insulator was 1.31 eV off (root mean square), where 0.5 was allowed and predicting no change gives 1.28. The values were 1.0 eV off, and the worst, one each of TiO₂ and ZnO, 2.5 eV. Three changes of channel on silica were 0.95 eV off, against 0.57. Six conduction edges by internal photoemission were from 0.4 eV too low to 1.4 eV too high. These figures are from before hydrogen was tethered to the anions in the melt. The channel's gap, which the barrier for electrons subtracts, is unchecked, as are the density, the permittivity and the bonds.", "properties": {}}, "known_limit": "Where our DFT code holds a lanthanide's 4f shell in the core, it uses pslibrary's PAW files with an added f projector. That projector was set by agreement with VASP, so a repeat in VASP isn't wholly independent.", "caveats": ["The barriers rest on the dipoles of the film's faces, which the potential and the assumed amount of hydrogen set, and the standard errors leave that out. The potential feels no long-range field, and nothing keeps a film unpolarised. So a stack's barriers are for the film's middle, between faces whose own can differ by 2 eV. An insulator that is grown on a sheet may meet it quite differently, and its screening of the sheet's gap isn't included.", "A stack has a gap if r²SCAN gives it over 0.3 eV at its one k-point. The others are averaged in, and the mean is unsound if they are the majority.", "The learned potential treated Tb as Y. DFT has Tb with its 4f shell in the core, so the edges leave out any 4f levels.", "By our own rule, a cell is partly crystallised if its cations' strongest Bragg peak is over half a perfect crystal's. Glassy ones have 0.15 to 0.4 of it, and some lie between.", "The hybrid's gaps of these glasses can miss those of real films by about 2 eV either way. Silica's is 9.9 eV against a measured 8.9 (Afanas'ev and Stesmans, 2000).", "The quick quench leaves defects in some films, such as molecules of water, or silicon with under four anions."], "against_photoemission": "This very pair wasn't compared. In the check's Hf₀.₆₄Al₀.₃₆O₁.₈₂ on multilayer MoS₂, the barrier for holes is 0.34 eV below one group's measured value. In the check's HfO₂ on multilayer MoS₂, the barrier for holes is 0.19 eV above the median of 2 series of measurements (whose values span 0.2 eV). This design may miss by another amount.", "this_stack": {"electron_barrier_ev": 2.429, "hole_barrier_ev": 1.492, "r2scan_gap_at_one_k_point_ev": 2.077}, "mean_of_all_stacks": {"electron_barrier_ev": 3.179, "hole_barrier_ev": 0.745, "percent_with_a_gap": 100.0}, "partly_crystallised": false, "strongest_bragg_peak_of_the_cations": 0.414, "closest_pair_across_without_hydrogen": {"atoms": "S–O", "angstrom": 2.92}, "hydrogens_on_no_anion": 0, "oxygens_with_two_or_more_hydrogens": 0, "quench_ps": 14.7, "structure_from_learned_potential": {"lattice_angstrom": [[11.0, 0.0, 0.0], [-5.5, 9.526, 0.0], [0.0, 0.0, 24.925]], "sites_fractional": [["Mo", 0.1646, 0.6708, 0.0535], ["S", 0.8264, 0.3339, 0.9912], ["S", 0.8296, 0.3358, 0.1149], ["Mo", 0.3303, 0.0025, 0.0526], ["S", 0.9972, 0.6717, 0.9915], ["S", 0.9965, 0.6702, 0.1156], ["Mo", 0.1642, 0.1706, 0.0528], ["S", 0.8303, 0.8364, 0.9907], ["S", 0.8289, 0.8363, 0.1149], ["Mo", 0.3325, 0.5036, 0.0534], ["S", 0.9973, 0.1702, 0.9902], ["S", 0.9972, 0.1714, 0.115], ["Mo", 0.4967, 0.8357, 0.0533], ["S", 0.1671, 0.5045, 0.9916], ["S", 0.1636, 0.5024, 0.1153], ["Mo", 0.4969, 0.3369, 0.0529], ["S", 0.1636, 0.0033, 0.9905], ["S", 0.1656, 0.0047, 0.115], ["Mo", 0.6628, 0.6691, 0.0529], ["S", 0.3314, 0.3375, 0.9906], ["S", 0.3308, 0.3366, 0.1155], ["Mo", 0.8302, 0.0036, 0.0528], ["S", 0.4974, 0.6699, 0.9908], ["S", 0.4976, 0.6701, 0.1157], ["Mo", 0.6611, 0.1671, 0.0531], ["S", 0.3304, 0.8356, 0.9907], ["S", 0.3307, 0.8374, 0.1157], ["Mo", 0.8288, 0.5034, 0.053], ["S", 0.4966, 0.1697, 0.9904], ["S", 0.4957, 0.1698, 0.1148], ["Mo", 0.9974, 0.8378, 0.0533], ["S", 0.6633, 0.5035, 0.9905], ["S", 0.663, 0.5031, 0.1154], ["Mo", 0.9971, 0.336, 0.0525], ["S", 0.6623, 0.0016, 0.9905], ["S", 0.6636, 0.0027, 0.1156], ["O", 0.9501, 0.6839, 0.5144], ["O", 0.6101, 0.9731, 0.4479], ["O", 0.5484, 0.7005, 0.4205], ["O", 0.5995, 0.3014, 0.4237], ["O", 0.0052, 0.0284, 0.2148], ["Hf", 0.6942, 0.6268, 0.6829], ["Tb", 0.8671, 0.8114, 0.4732], ["O", 0.2, 0.3336, 0.7018], ["O", 0.9887, 0.4979, 0.8942], ["O", 0.0522, 0.2306, 0.4756], ["O", 0.1108, 0.6005, 0.4612], ["O", 0.5391, 0.836, 0.5746], ["O", 0.908, 0.518, 0.3589], ["Hf", 0.7203, 0.6267, 0.8061], ["O", 0.0263, 0.4573, 0.6965], ["Tb", 0.8189, 0.278, 0.3318], ["O", 0.9335, 0.4432, 0.5577], ["Hf", 0.8271, 0.1274, 0.462], ["Tb", 0.5008, 0.0995, 0.4766], ["Hf", 0.0544, 0.1662, 0.6666], ["O", 0.9532, 0.7478, 0.8337], ["O", 0.3927, 0.3932, 0.4018], ["O", 0.6619, 0.452, 0.5347], ["O", 0.7437, 0.6, 0.4301], ["O", 0.337, 0.6979, 0.7131], ["Tb", 0.7903, 0.3765, 0.7141], ["O", 0.695, 0.4717, 0.8519], ["O", 0.4777, 0.1081, 0.5644], ["Tb", 0.4055, 0.3701, 0.7354], ["O", 0.0643, 0.2902, 0.5816], ["O", 0.2823, 0.8458, 0.3855], ["Hf", 0.1902, 0.9752, 0.3772], ["O", 0.6565, 0.0563, 0.3431], ["Hf", 0.5097, 0.7797, 0.4942], ["O", 0.2548, 0.3013, 0.8031], ["O", 0.1806, 0.1401, 0.6129], ["Hf", 0.0523, 0.8987, 0.763], ["O", 0.9736, 0.2177, 0.319], ["Hf", 0.3791, 0.906, 0.5897], ["O", 0.1973, 0.881, 0.5551], ["O", 0.7948, 0.0496, 0.5369], ["Hf", 0.4109, 0.0486, 0.711], ["O", 0.0305, 0.8137, 0.4227], ["O", 0.3842, 0.1103, 0.3417], ["O", 0.7442, 0.2353, 0.5039], ["O", 0.9001, 0.1388, 0.7341], ["O", 0.6346, 0.9211, 0.7601], ["O", 0.896, 0.2983, 0.4137], ["Tb", 0.9776, 0.0199, 0.297], ["O", 0.4909, 0.5016, 0.6502], ["O", 0.7552, 0.2291, 0.6444], ["Tb", 0.161, 0.5166, 0.5366], ["O", 0.4312, 0.2202, 0.681], ["Tb", 0.1187, 0.2916, 0.3885], ["O", 0.2271, 0.55, 0.8073], ["Tb", 0.4924, 0.3115, 0.5991], ["O", 0.5069, 0.9589, 0.659], ["Hf", 0.8484, 0.5658, 0.5804], ["O", 0.3331, 0.8185, 0.8367], ["O", 0.8397, 0.7471, 0.7396], ["O", 0.5278, 0.0817, 0.2423], ["Tb", 0.8304, 0.6709, 0.3479], ["Hf", 0.8475, 0.2327, 0.578], ["Tb", 0.1045, 0.6442, 0.8273], ["O", 0.089, 0.7293, 0.7477], ["O", 0.3704, 0.8494, 0.5033], ["O", 0.2339, 0.7412, 0.2815], ["Hf", 0.145, 0.6584, 0.6839], ["Hf", 0.1418, 0.1785, 0.5377], ["Tb", 0.5234, 0.4903, 0.479], ["O", 0.9125, 0.4207, 0.793], ["O", 0.9936, 0.0071, 0.8092], ["O", 0.7163, 0.4677, 0.6428], ["Hf", 0.6994, 0.0408, 0.6942], ["O", 0.7781, 0.8405, 0.3275], ["Tb", 0.8359, 0.4581, 0.4561], ["Tb", 0.4326, 0.9405, 0.3076], ["O", 0.0052, 0.6688, 0.6339], ["Tb", 0.4375, 0.6706, 0.6463], ["Tb", 0.1415, 0.6367, 0.3609], ["O", 0.2399, 0.5054, 0.3562], ["O", 0.9818, 0.9654, 0.5434], ["O", 0.2603, 0.9043, 0.6571], ["O", 0.6666, 0.4752, 0.7416], ["O", 0.0429, 0.9902, 0.6938], ["O", 0.041, 0.8548, 0.3209], ["O", 0.6428, 0.31, 0.3008], ["O", 0.2564, 0.6666, 0.604], ["Hf", 0.5083, 0.3144, 0.3579], ["O", 0.6718, 0.7451, 0.519], ["O", 0.6908, 0.7849, 0.8372], ["Tb", 0.447, 0.7203, 0.792], ["O", 0.62, 0.1532, 0.7362], ["Hf", 0.165, 0.8077, 0.48], ["O", 0.373, 0.5761, 0.5059], ["O", 0.2689, 0.0157, 0.7663], ["Tb", 0.7888, 0.3355, 0.8624], ["O", 0.852, 0.0637, 0.6325], ["Hf", 0.8052, 0.9914, 0.8096], ["Hf", 0.4475, 0.5801, 0.3564], ["Hf", 0.6655, 0.8952, 0.3728], ["O", 0.5395, 0.5994, 0.7559], ["O", 0.49, 0.7698, 0.3277], ["O", 0.8417, 0.9717, 0.4239], ["O", 0.578, 0.5183, 0.3258], ["O", 0.2721, 0.024, 0.4564], ["O", 0.8106, 0.1434, 0.8505], ["Tb", 0.0795, 0.3535, 0.7726], ["Hf", 0.752, 0.8777, 0.587], ["O", 0.1431, 0.1242, 0.3611], ["O", 0.3516, 0.3031, 0.5285], ["Tb", 0.0674, 0.8927, 0.6167], ["O", 0.8183, 0.7375, 0.6106], ["O", 0.6621, 0.806, 0.6619], ["H", 0.5929, 0.2301, 0.274], ["H", 0.1838, 0.7338, 0.249], ["H", 0.9693, 0.9511, 0.1903], ["H", 0.5165, 0.0943, 0.2049], ["H", 0.2161, 0.2086, 0.8184], ["H", 0.0292, 0.5008, 0.9286], ["H", 0.3573, 0.9154, 0.8371], ["H", 0.952, 0.7977, 0.8654]]}, "structure_after_r2scan": {"lattice_angstrom": [[11.0, 0.0, 0.0], [-5.5, 9.526, 0.0], [0.0, 0.0, 24.925]], "sites_fractional": [["Mo", 0.1622, 0.6662, 0.0521], ["S", 0.8259, 0.33, 0.9896], ["S", 0.8287, 0.3317, 0.1142], ["Mo", 0.3291, 0.9984, 0.0509], ["S", 0.9956, 0.6676, 0.9898], ["S", 0.9953, 0.6658, 0.1148], ["Mo", 0.1624, 0.1663, 0.0517], ["S", 0.8296, 0.833, 0.9891], ["S", 0.8289, 0.833, 0.1147], ["Mo", 0.3304, 0.4989, 0.0523], ["S", 0.9958, 0.1655, 0.9887], ["S", 0.9961, 0.1665, 0.1145], ["Mo", 0.4956, 0.8319, 0.0519], ["S", 0.165, 0.4996, 0.9904], ["S", 0.1621, 0.4984, 0.1145], ["Mo", 0.496, 0.3329, 0.0516], ["S", 0.1617, 0.999, 0.9888], ["S", 0.1645, 1.0, 0.1136], ["Mo", 0.663, 0.6661, 0.0517], ["S", 0.3296, 0.3329, 0.989], ["S", 0.3294, 0.3319, 0.1147], ["Mo", 0.8296, 0.9996, 0.0518], ["S", 0.4961, 0.6655, 0.9892], ["S", 0.4966, 0.666, 0.1147], ["Mo", 0.6614, 0.164, 0.052], ["S", 0.3287, 0.8311, 0.9888], ["S", 0.3292, 0.8329, 0.1145], ["Mo", 0.8287, 0.4995, 0.0518], ["S", 0.4963, 0.166, 0.9886], ["S", 0.4947, 0.1651, 0.1137], ["Mo", 0.9956, 0.833, 0.0522], ["S", 0.6627, 0.4997, 0.9889], ["S", 0.6624, 0.4993, 0.1145], ["Mo", 0.9955, 0.3315, 0.0514], ["S", 0.662, 0.998, 0.9891], ["S", 0.6623, 0.9983, 0.1147], ["O", 0.9499, 0.6842, 0.5143], ["O", 0.6094, 0.9728, 0.4469], ["O", 0.5492, 0.7018, 0.4198], ["O", 0.5995, 0.3026, 0.4236], ["O", 0.0216, 0.0264, 0.2144], ["Hf", 0.6954, 0.6271, 0.6822], ["Tb", 0.8671, 0.8126, 0.4726], ["O", 0.2012, 0.3354, 0.7017], ["O", 0.9882, 0.5004, 0.8974], ["O", 0.0509, 0.2346, 0.4781], ["O", 0.1112, 0.5994, 0.4622], ["O", 0.537, 0.8326, 0.5748], ["O", 0.9088, 0.5181, 0.3594], ["Hf", 0.7203, 0.6307, 0.8057], ["O", 0.029, 0.4582, 0.6977], ["Tb", 0.8228, 0.2829, 0.3311], ["O", 0.9311, 0.441, 0.5571], ["Hf", 0.8262, 0.127, 0.4618], ["Tb", 0.4967, 0.0985, 0.4762], ["Hf", 0.056, 0.1705, 0.665], ["O", 0.9517, 0.7514, 0.8339], ["O", 0.3924, 0.3948, 0.4008], ["O", 0.6646, 0.4517, 0.534], ["O", 0.7426, 0.6001, 0.4303], ["O", 0.3342, 0.7008, 0.7172], ["Tb", 0.79, 0.3754, 0.7135], ["O", 0.6965, 0.4759, 0.8515], ["O", 0.4759, 0.1064, 0.5647], ["Tb", 0.4061, 0.3691, 0.736], ["O", 0.0635, 0.2876, 0.5827], ["O", 0.2875, 0.8536, 0.3914], ["Hf", 0.1881, 0.9765, 0.379], ["O", 0.6608, 0.0589, 0.3421], ["Hf", 0.5092, 0.7805, 0.4939], ["O", 0.2541, 0.3002, 0.8039], ["O", 0.1833, 0.1426, 0.6121], ["Hf", 0.0519, 0.9021, 0.7627], ["O", 0.9805, 0.2245, 0.3178], ["Hf", 0.3795, 0.9047, 0.59], ["O", 0.1956, 0.8748, 0.5564], ["O", 0.7908, 0.0454, 0.5363], ["Hf", 0.4104, 0.0465, 0.7109], ["O", 0.0267, 0.8039, 0.4202], ["O", 0.3827, 0.1122, 0.3441], ["O", 0.742, 0.2334, 0.5033], ["O", 0.8995, 0.1396, 0.7338], ["O", 0.6341, 0.9224, 0.7608], ["O", 0.8975, 0.2974, 0.4133], ["Tb", 0.9792, 0.0239, 0.2972], ["O", 0.4918, 0.5023, 0.6508], ["O", 0.7548, 0.2271, 0.6435], ["Tb", 0.1611, 0.5129, 0.538], ["O", 0.4318, 0.2189, 0.6816], ["Tb", 0.1192, 0.296, 0.39], ["O", 0.2256, 0.5491, 0.8123], ["Tb", 0.4926, 0.3122, 0.5991], ["O", 0.5058, 0.9535, 0.6595], ["Hf", 0.8479, 0.5649, 0.5801], ["O", 0.3294, 0.826, 0.8348], ["O", 0.8394, 0.7515, 0.7392], ["O", 0.5164, 0.0804, 0.2413], ["Tb", 0.8325, 0.6717, 0.3482], ["Hf", 0.8463, 0.2304, 0.5773], ["Tb", 0.102, 0.6464, 0.8272], ["O", 0.0838, 0.7292, 0.7475], ["O", 0.3714, 0.8523, 0.5036], ["O", 0.2251, 0.751, 0.2846], ["Hf", 0.144, 0.6601, 0.6844], ["Hf", 0.1445, 0.1759, 0.5367], ["Tb", 0.5257, 0.4944, 0.4787], ["O", 0.9142, 0.4233, 0.7931], ["O", 0.9956, 0.0108, 0.8097], ["O", 0.7152, 0.466, 0.6424], ["Hf", 0.6998, 0.0388, 0.6943], ["O", 0.7788, 0.8427, 0.3269], ["Tb", 0.8355, 0.4575, 0.4577], ["Tb", 0.4323, 0.9441, 0.3093], ["O", 0.0024, 0.6667, 0.6346], ["Tb", 0.4375, 0.6729, 0.6503], ["Tb", 0.1439, 0.6401, 0.3648], ["O", 0.2419, 0.5096, 0.3567], ["O", 0.9834, 0.9655, 0.5426], ["O", 0.2592, 0.9027, 0.6578], ["O", 0.6692, 0.479, 0.7415], ["O", 0.0463, 0.9961, 0.6941], ["O", 0.0469, 0.8608, 0.3197], ["O", 0.6404, 0.3096, 0.3006], ["O", 0.2558, 0.6653, 0.6061], ["Hf", 0.5085, 0.3168, 0.3584], ["O", 0.6699, 0.7434, 0.5184], ["O", 0.691, 0.7878, 0.8376], ["Tb", 0.4467, 0.7225, 0.7957], ["O", 0.6199, 0.1526, 0.7357], ["Hf", 0.1631, 0.8063, 0.4808], ["O", 0.3725, 0.5778, 0.5042], ["O", 0.27, 0.0152, 0.7668], ["Tb", 0.7887, 0.3383, 0.862], ["O", 0.8519, 0.0621, 0.6318], ["Hf", 0.8067, 0.9946, 0.8095], ["Hf", 0.4488, 0.5819, 0.3557], ["Hf", 0.6654, 0.8959, 0.3723], ["O", 0.538, 0.6011, 0.7557], ["O", 0.4881, 0.7716, 0.3277], ["O", 0.8441, 0.9749, 0.4228], ["O", 0.5813, 0.5216, 0.3263], ["O", 0.2582, 0.0242, 0.46], ["O", 0.8146, 0.1474, 0.8504], ["Tb", 0.0805, 0.3537, 0.7732], ["Hf", 0.749, 0.8758, 0.5869], ["O", 0.1396, 0.1237, 0.3637], ["O", 0.3539, 0.3044, 0.5277], ["Tb", 0.0651, 0.8924, 0.6169], ["O", 0.8164, 0.7357, 0.6097], ["O", 0.6645, 0.808, 0.6626], ["H", 0.59, 0.231, 0.2738], ["H", 0.1595, 0.779, 0.2717], ["H", 0.0615, 0.9733, 0.1999], ["H", 0.5027, 0.0969, 0.2046], ["H", 0.2109, 0.2065, 0.8186], ["H", 0.0498, 0.4744, 0.9153], ["H", 0.342, 0.9181, 0.828], ["H", 0.9497, 0.8034, 0.8648]]}, "definitions": "The barrier for holes is the channel's valence edge less the insulator's, and that for electrons is the insulator's conduction edge less the channel's. By our own rule, the glass's valence edge passes over one filled level for every 20 anions, which in oxides usually puts it 0.2 to 0.7 eV under the highest, and with nitrogen can put it further. Its conduction edge passes over up to as many empty levels that are spread over fewer than ten atoms.", "run_times": ["r²SCAN and HSE06 on the channel in our DFT code, 2 runs (3 to 12 atoms): 8 to 30 s each on 16 vCPUs (AMD EPYC, Intel Xeon).", "melt, quench and vibrations of the glass with PET-MAD, 6 runs (99 atoms): 1,661 to 1,949 s each on 4 vCPUs (AMD EPYC).", "r²SCAN relaxation of the glass in our DFT code, 6 runs (99 atoms): 117 to 983 s each on 16 vCPUs (AMD EPYC, Intel Xeon).", "levels of the glass in our DFT code, once with HSE06 and twice with dielectric-dependent PBE0, 6 runs (99 atoms): 325 to 671 s each on 16 vCPUs (AMD EPYC, Intel Xeon).", "melt and quench of the film with PET-MAD, 16 runs (122 atoms): 697 to 2,411 s each on 4 vCPUs (AMD EPYC, Intel Xeon).", "relaxation of the sheet on the film with PET-MAD and D3, 16 runs (158 atoms): 283 to 1,664 s each on 4 vCPUs (AMD EPYC, Intel Xeon).", "r²SCAN+rVV10 relaxation of the stack in our DFT code, 16 runs (158 atoms): 76 to 209 s each on 16 vCPUs (AMD EPYC)."]}